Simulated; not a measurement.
{"formula": "LuRe2", "space_group": "P6_3/mmc", "property": "plasma frequency and Fermi velocity", "method": {"name": "r²SCAN", "program": "The DFT code and BoltzTraP2 26.3.1", "known_error": "In our tests on 28 metals, its plasma frequencies missed the measured ones by 13% in the median and were mostly too high, most of all in the magnets Fe and FeSn, at 1.7 and 2.6 times the measured."}, "notes": ["BoltzTraP2 interpolated the bands from 1254 irreducible k-points. The sums over the Fermi surface are at 300 K, without spin–orbit coupling. The plasma frequency is Drude's, unscreened. All electrons are taken to have one mean free path λ, which isn't calculated. Correlations that make electrons heavier are left out."], "values": {"plasma_frequency_eV": 4.09, "rms_fermi_velocity_1e5_m_per_s": 4.15, "resistivity_times_mean_free_path_1e-16_ohm_m2": 13.3, "lowest_plasma_frequency_eV": 3.98, "highest_plasma_frequency_eV": 4.3, "resistivity_times_mean_free_path_along_best_axis_1e-16_ohm_m2": 11.7, "resistivity_times_mean_free_path_along_worst_axis_1e-16_ohm_m2": 14.3}, "structure": {"cell": {"a": 5.34, "c": 8.701}, "sites": [["Lu", "4f", "1/3", "2/3", 0.0621], ["Re", "2a", 0, 0, 0], ["Re", "6h", 0.8288, 0.6576, 0.25]], "relaxed_in": "r²SCAN", "starting_structure": "a calculated one from the Materials Project"}, "ground_state": {"method": "r²SCAN", "program": "dft", "energy_above_hull_meV_per_atom": 0, "magnetic_order": "none"}, "notes_on_the_results": {"notes": ["The plasma frequency is 3.98 eV in the ab plane and 4.30 along c, with a root mean square of 4.09. On their own k-mesh, these sums have 0.66 states per eV and atom at the Fermi level.", "The resistivity times λ is 14.3 × 10⁻¹⁶ Ω m² in the ab plane and 11.7 along c, with a harmonic mean of 13.3."]}, "run_times": {"this_property": ["r²SCAN single point with band energies (12 atoms, 320 k-points, bands at 48 k-points): 24 s on 4 vCPUs (AMD EPYC).", "r²SCAN single point with band energies, 9 runs (12 atoms, 320 k-points): from 11 s (bands at 95 k-points) to 36 s (bands at 320 k-points) on 16 vCPUs (AMD EPYC), summing to 3.8 min.", "BoltzTraP2, band interpolation and Boltzmann transport, 5 runs (12 atoms, 13 bands): from 5 s (48 irreducible k-points) to 19 s (1,254 irreducible k-points) on 4 vCPUs (AMD EPYC), summing to 46 s.", "Together these used 65 vCPU-minutes."]}}